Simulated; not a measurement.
{"reaction": "Y(iPr-fmd)3 + H2O → Y(OH)(iPr-fmd)2 + HiPr-fmd", "what": "Exchange of iPr-fmd in tris(N,N'-diisopropylformamidinato)yttrium with H2O, in the gas", "ligands": {"iPr-fmd": "N,N'-diisopropylformamidinato", "OH": "hydroxo"}, "about": "Each species is calculated as one uncharged molecule in vacuum, in its lowest form found, whatever its form in a real solid, liquid or vapour. Molecules are chosen to fill series, and some have never been made.", "series": ["Exchange of iPr-fmd in M(iPr-fmd)3 with H2O, in the gas", "Exchange of X in YX3 with H2O, in the gas", "Exchange of iPr-fmd in Y(iPr-fmd)3 with a co-reactant, in the gas"], "method": {"program": "The DFT code, in Gaussian basis sets, with all electrons and scalar relativity (X2C).", "structures": "Shapes, conformers and spins were searched with the learned potential OrbMol-v2. The lowest few of each spin were then relaxed in PBE0-D3(BJ), which also gave the harmonic vibrations. That used x2c-TZVPPall on C and H, and the energies' basis on other atoms.", "energies": "Single points on those structures, each with a search for lower electronic states, in x2c-TZVPPall (quadruple zeta from K on) with added diffuse functions, and with no counterpoise correction. Open shells are unrestricted, and so is a singlet where that lowers it. Each species has the spin that is lowest in ωB97M-V, which is the main method. ωB97M(2) is a double hybrid.", "thermal_terms": "An ideal gas at 1 bar, of rigid rotors with PBE0-D3(BJ)'s unscaled harmonic vibrations. The entropy of modes under about 100 cm⁻¹ is damped by Grimme's formula. Only one conformer counts, so entropies and free energies of floppy molecules are rough. All the methods share these terms, and the spin–orbit shift.", "charges_and_bond_orders": "Intrinsic charges and spin populations come from the DFT code's own form of intrinsic atomic orbitals, and bond orders are Wiberg–Mayer indices in similar orbitals.", "spin_orbit_coupling": "Its shift is that of self-consistent two-component PBE0, in a triple-zeta basis with spin–orbit core potentials on heavy atoms. A light degenerate radical has its first-order lowering instead, and a free F, Cl or Br atom has its hydride's shift plus that lowering (an atom's from the DFT code's built-in PBE atom)."}, "check_against_measurements": "This reaction counts as unchecked, as the check had too few cases like it. On 30 measured exchange enthalpies (nearly all the mean, per ligand, of replacing all of a centre's halides, methyls or hydrides with HF or water), ωB97M-V is off by a mean of 5 kJ/mol (11%), and passes the marks that were set beforehand.", "check_of_the_search": "Of 139 random reactions that were searched again, with 2.5 times the effort and other random starts, 0 of 263 species and 2 of 32 saddles came out over 4 kJ/mol lower. The largest fall in a barrier was 41 kJ/mol (13%). The reaction enthalpies moved by a mean of 0.1 kJ/mol (0.04%). That leaves out 1 whose repeat hadn't ended.", "products_less_reactants": {"enthalpy_at_298_K_kJ_per_mol": {"ωB97M-V": 46.5, "PBE0-D3(BJ)": 42.6, "r²SCAN-D4": 35.8, "ωB97M(2)": 46.5}, "agreement": "The 4 values agree on its sign. They span 11 kJ/mol, or 23% of ωB97M-V's.", "its_parts_kJ_per_mol": {"ωB97M-V electronic energy": 44.7, "spin–orbit shift": 0.0, "PBE0-D3(BJ) zero-point energy": 5.2, "heating to 298 K": -3.4}, "PBE0-D3(BJ)_entropy_at_298_K_J_per_mol_K": 89, "ωB97M-V_Gibbs_energy_at_1_bar_kJ_per_mol": {"298 K": 20, "500 K": -1, "700 K": -22}, "D3(BJ)_dispersion's_part_of_PBE0's_value_kJ_per_mol": 38.2}, "barrier": {"path": "One step, in the reactant's spin, in which one molecule of the co-reactant binds to the centre, and passes a hydrogen to the leaving ligand's donor atom. No other mechanism was searched, and one may be faster. Any complex of the two reactants isn't calculated here. Where a Lewis acid meets a base such as NH3 or H2O, the barrier from their complex can be higher by 100 kJ/mol or more.", "search": "It's the lowest found in 48 tries with the learned potential OrbMol-v2, refined in ωB97M-V. Only the potential's own saddle, which lies close by, was followed downhill to both sides.", "check_against_measurements": "This kind of step is unchecked, as the check had no such case. A check on 9 measured activation energies (of β-hydride elimination from alkyls of B, Al and Ga, and of the decay of SiH4, Si2H6 and GeH4) missed its marks, as only 5 gave a saddle in PBE0. With ωB97M-V added for such saddles, 9 of the same cases give one, and ωB97M-V is off by a mean of 10 kJ/mol (6.3%), and most on Si2H6, whose saddle lies under its products. Its changes between like molecules are 83% off, and too few are clear for a verdict.", "notes": ["PBE0-D3(BJ) gave no saddle here that could be followed down to both sides, so for this barrier the structures and vibrations of the saddle and the reactants are ωB97M-V's.", "The saddle lies below the separate reactants, which first bind to each other.", "In enthalpy the saddle lies below the separate products, so parting those takes more than this barrier."], "from_the_separate_reactants_to_the_saddle_without_tunnelling": {"enthalpy_at_298_K_kJ_per_mol": {"ωB97M-V": -41.8, "PBE0-D3(BJ)": -43.8, "r²SCAN-D4": -54.2, "ωB97M(2)": -38.0}, "agreement": "The 4 values agree on its sign. They span 16 kJ/mol, or 39% of ωB97M-V's.", "its_parts_kJ_per_mol": {"ωB97M-V electronic energy": -36.6, "spin–orbit shift": 0.0, "ωB97M-V zero-point energy": 1.0, "heating to 298 K": -6.1}, "ωB97M-V_entropy_at_298_K_J_per_mol_K": -151, "ωB97M-V_Gibbs_energy_at_1_bar_kJ_per_mol": {"298 K": 3, "500 K": 33, "700 K": 61}, "D3(BJ)_dispersion's_part_of_PBE0's_value_kJ_per_mol": -17.1}, "saddle_in_ωB97M-V_with_PBE0's_charges_and_orders": {"imaginary_wavenumber_cm⁻¹": 798, "breaking": [{"bond": "O–H", "length_Å": 1.159, "order": 0.45}, {"bond": "Y–N", "length_Å": 2.945, "order": 0.09}], "forming": [{"bond": "N–H", "length_Å": 1.335, "order": 0.39}, {"bond": "Y–O", "length_Å": 2.307, "order": 0.41}], "moving_hydrogen's_intrinsic_charge_e": 0.33, "centre's_intrinsic_charge_e": 1.32, "atoms_Å": "Y 0.000 0.000 0.000; C -2.136 1.071 3.466; C -2.629 -0.014 2.511; C -3.735 0.518 1.610; N -1.541 -0.508 1.687; C -0.856 -1.560 2.092; N 0.194 -1.961 1.411; C 0.931 -3.113 1.899; C 2.367 -2.727 2.242; C 0.914 -4.241 0.874; H -2.955 1.473 4.064; H -1.378 0.672 4.142; H -1.682 1.883 2.895; H -3.034 -0.844 3.107; H -4.579 0.887 2.194; H -3.352 1.343 1.006; H -4.091 -0.261 0.935; H -1.162 -2.097 3.005; H 0.449 -3.479 2.817; H 2.873 -2.356 1.349; H 2.923 -3.587 2.619; H 2.389 -1.940 2.994; H 1.385 -3.907 -0.052; H -0.107 -4.545 0.644; H 1.462 -5.111 1.240; C -2.323 3.081 -1.518; C -1.378 2.356 -2.473; C -0.179 3.227 -2.829; N -0.923 1.106 -1.893; C -1.414 -0.026 -2.348; N -1.023 -1.162 -1.808; C -1.687 -2.387 -2.226; C -2.528 -2.944 -1.081; C -0.667 -3.413 -2.703; H -2.644 4.039 -1.930; H -1.828 3.262 -0.562; H -3.209 2.476 -1.323; H -1.929 2.142 -3.400; H -0.494 4.176 -3.262; H 0.411 3.440 -1.934; H 0.472 2.717 -3.537; H -2.161 -0.025 -3.159; H -2.357 -2.156 -3.066; H -1.890 -3.133 -0.216; H -3.016 -3.877 -1.368; H -3.293 -2.227 -0.781; H -0.077 -3.018 -3.531; H 0.014 -3.669 -1.890; H -1.160 -4.328 -3.034; C 3.628 2.414 3.034; C 2.924 1.063 2.944; C 1.887 0.912 4.049; N 2.260 0.907 1.656; C 2.922 0.366 0.650; N 2.335 0.085 -0.485; C 3.149 -0.387 -1.599; C 2.879 0.483 -2.821; C 2.844 -1.850 -1.898; H 4.126 2.536 3.997; H 4.375 2.517 2.246; H 2.901 3.221 2.919; H 3.673 0.270 3.057; H 1.388 -0.055 3.980; H 1.124 1.687 3.951; H 2.345 1.003 5.034; H 3.987 0.127 0.784; H 4.211 -0.297 -1.332; H 3.108 1.528 -2.611; H 1.822 0.419 -3.091; H 3.475 0.157 -3.674; H 3.414 -2.202 -2.758; H 1.781 -1.969 -2.121; H 3.086 -2.482 -1.043; O 0.247 2.113 0.891; H 1.240 1.703 1.326; H 0.389 2.904 0.368"}}, "rates": {"method": "Transition-state theory for this one path, with no tunnelling or recrossing, for a free precursor molecule in 100 Pa of the co-reactant. It's capped where the step or its reverse would outrun the collisions of hard spheres 5 Å across. Where the two bind by over about 90 kJ/mol, most of the precursor can be held as their complex, and reacts more slowly than this. It's the forward rate alone, in the high-pressure limit, so a small molecule at a reactor's pressure can be far slower, and a surface far faster. The rates aren't checked against measurements, and an error of 10 kJ/mol changes one 8-fold at 300 °C. The methods share their entropies, whose error can be tenfold too, and isn't in the spread.", "200 °C": {"log10_of_the_rate_per_s": {"ωB97M-V": 6.4, "PBE0-D3(BJ)": 6.8, "r²SCAN-D4": 7.0, "ωB97M(2)": 6.4}, "spread_across_methods_in_powers_of_ten": 0.6, "at the cap that the reactants' meeting sets": ["r²SCAN-D4"], "in_ωB97M-V": {"set_by": "the products' parting", "ΔH_kJ_per_mol": 46, "log10_of_the_prefactor_of_exp(−ΔH/RT)_per_s": 11.4}}, "300 °C": {"log10_of_the_rate_per_s": {"ωB97M-V": 6.2, "PBE0-D3(BJ)": 6.3, "r²SCAN-D4": 6.9, "ωB97M(2)": 5.8}, "spread_across_methods_in_powers_of_ten": 1.1, "at the cap that the reactants' meeting sets": ["r²SCAN-D4"], "in_ωB97M-V": {"set_by": "the saddle", "ΔH_kJ_per_mol": -41, "log10_of_the_prefactor_of_exp(−ΔH/RT)_per_s": 2.4}}, "400 °C": {"log10_of_the_rate_per_s": {"ωB97M-V": 5.7, "PBE0-D3(BJ)": 5.9, "r²SCAN-D4": 6.7, "ωB97M(2)": 5.4}, "spread_across_methods_in_powers_of_ten": 1.3, "in_ωB97M-V": {"set_by": "the saddle", "ΔH_kJ_per_mol": -40, "log10_of_the_prefactor_of_exp(−ΔH/RT)_per_s": 2.6}}}, "species": [{"species": "Y(iPr-fmd)3", "name": "tris(N,N'-diisopropylformamidinato)yttrium", "formula": "C21H45N6Y", "spin": "singlet", "starts_relaxed": {"by the learned potential": 48, "by DFT, until clearly higher": 1}, "in_PBE0-D3(BJ)": {"bonds_to_the_centre": [{"ligand": "iPr-fmd", "count": 3, "binds": "by 2 of its 2 possible donor atoms", "distances_Å": {"Y–N": [2.355, 2.355]}, "sum_of_those_bonds'_orders": 0.85, "ligand's_intrinsic_charge_e": -0.43}], "angles_degrees": {"N–Y–N": [58, 103, 151]}, "centre's_charge_e": {"intrinsic": 1.3, "Bader": 2.24}, "dipole_moment_D": 0.0, "highest_filled_level_eV": -5.71, "orbital_gap_eV": 5.52, "zero_point_energy_kJ_per_mol": 1699.1, "entropy_at_298_K_J_per_mol_K": 905, "strongest_harmonic_infrared_bands_[cm⁻¹,km/mol]": [[1379, 389], [1616, 413], [1634, 1460], [2971, 526], [3122, 440]], "atoms_Å": "Y 0.000 0.000 0.000; C -2.311 1.803 3.030; C -2.643 0.417 2.501; C -3.853 0.463 1.577; N -1.507 -0.136 1.805; C -1.063 -1.331 2.125; N -0.102 -1.880 1.415; C 0.474 -3.133 1.835; C 1.896 -2.915 2.336; C 0.451 -4.133 0.689; H -3.159 2.234 3.567; H -1.455 1.767 3.706; H -2.062 2.470 2.201; H -2.888 -0.230 3.357; H -4.722 0.894 2.081; H -3.625 1.073 0.699; H -4.113 -0.538 1.231; H -1.494 -1.871 2.986; H -0.124 -3.543 2.663; H 2.505 -2.476 1.542; H 2.358 -3.855 2.645; H 1.905 -2.227 3.184; H 1.037 -3.752 -0.151; H -0.570 -4.302 0.342; H 0.877 -5.091 0.993; C -1.762 3.764 -0.704; C -1.196 2.929 -1.842; C 0.140 3.489 -2.314; N -1.042 1.557 -1.427; C -1.558 0.592 -2.154; N -1.319 -0.662 -1.836; C -1.983 -1.722 -2.552; C -3.009 -2.400 -1.653; C -0.965 -2.727 -3.067; H -1.892 4.805 -1.005; H -1.080 3.741 0.150; H -2.727 3.374 -0.378; H -1.904 2.971 -2.685; H 0.048 4.533 -2.619; H 0.873 3.428 -1.505; H 0.523 2.912 -3.157; H -2.190 0.832 -3.027; H -2.513 -1.294 -3.417; H -2.514 -2.806 -0.767; H -3.514 -3.218 -2.172; H -3.761 -1.684 -1.318; H -0.241 -2.245 -3.725; H -0.421 -3.170 -2.229; H -1.451 -3.534 -3.619; C 1.497 3.394 2.002; C 2.276 2.088 1.968; C 2.184 1.365 3.305; N 1.783 1.241 0.910; C 2.621 0.739 0.030; N 2.187 -0.122 -0.864; C 3.072 -0.579 -1.907; C 2.644 -0.002 -3.249; C 3.091 -2.099 -1.952; H 1.864 4.050 2.794; H 1.578 3.920 1.050; H 0.440 3.193 2.191; H 3.335 2.323 1.776; H 2.776 0.448 3.290; H 1.145 1.089 3.506; H 2.538 1.995 4.124; H 3.684 1.039 0.042; H 4.093 -0.228 -1.691; H 2.670 1.089 -3.226; H 1.619 -0.308 -3.474; H 3.292 -0.349 -4.057; H 3.763 -2.463 -2.732; H 2.089 -2.479 -2.163; H 3.415 -2.513 -0.995"}}, {"species": "H2O", "name": "water", "formula": "H2O", "smiles": "O", "spin": "singlet"}, {"species": "Y(OH)(iPr-fmd)2", "name": "bis(N,N'-diisopropylformamidinato)(hydroxo)yttrium", "formula": "C14H31N4OY", "spin": "singlet", "starts_relaxed": {"by the learned potential": 52, "by DFT, until clearly higher": 3}, "in_PBE0-D3(BJ)": {"bonds_to_the_centre": [{"ligand": "OH", "count": 1, "distances_Å": {"Y–O": 2.014}, "bond_order": 0.97, "relaxed_force_constant_N_per_m": 300, "ligand's_intrinsic_charge_e": -0.46}, {"ligand": "iPr-fmd", "count": 2, "binds": "by 2 of its 2 possible donor atoms", "distances_Å": {"Y–N": [2.338, 2.36]}, "sum_of_those_bonds'_orders": 0.86, "ligand's_intrinsic_charge_e": -0.44}], "angles_degrees": {"N–Y–N": [58, 104, 128, 141], "N–Y–O": [109, 116]}, "centre's_charge_e": {"intrinsic": 1.33, "Bader": 2.24}, "dipole_moment_D": 0.75, "highest_filled_level_eV": -5.82, "orbital_gap_eV": 5.6, "zero_point_energy_kJ_per_mol": 1164.5, "entropy_at_298_K_J_per_mol_K": 748, "strongest_harmonic_infrared_bands_[cm⁻¹,km/mol]": [[1242, 209], [1381, 310], [1631, 1452], [2977, 325], [3123, 296]], "atoms_Å": "Y 0.000 0.000 0.000; O -1.200 -0.788 1.412; H -1.765 -1.163 2.078; C -0.129 -2.083 -3.840; C -1.311 -1.510 -3.073; C -2.074 -2.609 -2.347; N -0.866 -0.506 -2.136; C -1.295 0.730 -2.260; N -0.960 1.637 -1.366; C -1.403 3.000 -1.534; C -0.267 3.874 -2.049; C -1.950 3.531 -0.218; H -0.458 -2.826 -4.570; H 0.566 -2.569 -3.152; H 0.413 -1.295 -4.365; H -1.994 -1.041 -3.799; H -2.423 -3.373 -3.045; H -1.428 -3.093 -1.610; H -2.935 -2.200 -1.817; H -1.954 1.004 -3.102; H -2.215 3.023 -2.276; H 0.571 3.852 -1.349; H -0.590 4.911 -2.170; H 0.092 3.510 -3.013; H -2.777 2.915 0.136; H -1.168 3.519 0.547; H -2.301 4.560 -0.322; C 2.280 3.494 1.307; C 2.251 2.125 1.970; C 1.356 2.135 3.200; N 1.803 1.120 1.034; C 2.605 0.129 0.717; N 2.181 -0.837 -0.072; C 3.085 -1.898 -0.446; C 3.594 -1.693 -1.867; C 2.391 -3.243 -0.301; H 2.641 4.258 2.000; H 2.928 3.487 0.429; H 1.276 3.778 0.983; H 3.274 1.879 2.293; H 1.354 1.160 3.689; H 0.326 2.368 2.916; H 1.686 2.886 3.921; H 3.628 0.094 1.130; H 3.952 -1.886 0.232; H 4.126 -0.745 -1.953; H 2.755 -1.671 -2.566; H 4.270 -2.498 -2.165; H 3.059 -4.064 -0.570; H 1.519 -3.290 -0.960; H 2.048 -3.395 0.724"}}, {"species": "HiPr-fmd", "name": "N,N'-diisopropylformamidine", "formula": "C7H16N2", "smiles": "CC(C)N=CNC(C)C", "spin": "singlet"}], "run_times": ["search over shapes, conformers and spins, with the learned potential OrbMol-v2, 4 runs (3 to 73 atoms): 13 to 1,170 s each on 4 vCPUs (AMD EPYC, Intel Xeon).", "PBE0-D3(BJ) relaxations and vibrations, in the DFT code (73 atoms): 90 s on one H100.", "single points in four functionals, with PBE0's charges and bond orders, in the DFT code (73 atoms): 55 s on one H100.", "PBE0-D3(BJ) relaxations and vibrations, in the DFT code (3 atoms): 7 s on 4 vCPUs (AMD EPYC).", "single points in four functionals, with PBE0's charges and bond orders, in the DFT code, 2 runs (3 atoms): 9 to 13 s each on 4 vCPUs (AMD EPYC).", "PBE0-D3(BJ) relaxations and vibrations, in the DFT code (51 atoms): 1,398 s on 32 vCPUs (AMD EPYC).", "single points in four functionals, with PBE0's charges and bond orders, in the DFT code (51 atoms): 295 s on 32 vCPUs (AMD EPYC).", "PBE0-D3(BJ) relaxations and vibrations, in the DFT code (25 atoms): 99 s on 8 vCPUs (AMD EPYC).", "single points in four functionals, with PBE0's charges and bond orders, in the DFT code (25 atoms): 102 s on 8 vCPUs (AMD EPYC).", "PBE0 single points without and with spin–orbit coupling, in the DFT code, 3 runs (73 to 76 atoms): 59 to 89 s each on 32 vCPUs (AMD EPYC, Intel Xeon).", "PBE0 single points without and with spin–orbit coupling, in the DFT code, 2 runs (3 atoms): 3 to 5 s each on 4 vCPUs (AMD EPYC).", "PBE0 single points without and with spin–orbit coupling, in the DFT code (51 atoms): 64 s on 16 vCPUs (AMD EPYC).", "PBE0 single points without and with spin–orbit coupling, in the DFT code (25 atoms): 17 s on 8 vCPUs (AMD EPYC).", "search for the saddle point, with the learned potential OrbMol-v2 (76 atoms): 7,298 s on 4 vCPUs (AMD EPYC).", "PBE0-D3(BJ) saddle search and vibrations, in the DFT code (76 atoms): 83 s on one H200.", "ωB97M-V saddle search, relaxations and vibrations, in the DFT code (76 atoms): 215 s on one H200.", "single points in four functionals, with PBE0's charges and bond orders, in the DFT code, 2 runs (73 to 76 atoms): 66 to 73 s each on one H200."]}